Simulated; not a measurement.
{"formula": "Pd2Au5In", "space_group": "Pbam", "property": "optical response and colour of a metal", "method": {"name": "r²SCAN", "program": "dft", "known_error": "In our tests on 21 metals, its reflectance near 633 nm missed the measured one by 4 percentage points in the median, but by 19 to 28 in copper, TiN and AuAl₂, and in an earlier test by 38 in VN."}, "notes": ["The spectrum is that of independent particles, without local fields or spin–orbit coupling. The free electrons' damping isn't calculated, but taken as 0.1 eV. The transitions between bands are smeared by 0.1 eV, and their lifetimes, which would smooth peaks and dips, are left out.", "A reflectance is a flat surface's at normal incidence, and the colour is that of its mirror reflection in daylight. They and ε are means over polarisations. The film is free-standing and has that mean ε, and the sunlight is AM1.5G. The sphere is far smaller than the wavelength, and a value for a range is a mean over photon energy.", "r²SCAN puts the filled d bands of Au too high, so any transitions from them begin too low, in a true metal by some tenths of an eV.", "The lowest plasmon is taken as the first energy at which ε₁ rises through zero with an ε₂ under 2, or under 5 if that zero is sharp."], "values": {"unscreened_plasma_energy_of_free_electrons_eV": 5.09, "least_unscreened_plasma_energy_over_polarisations_eV": 4.89, "polarisation_of_plasmon_and_onset": "none, as they are those of the mean ε", "lowest_plasmon_eV": null, "interband_onset_eV": null, "reflectance_percent": {"450 nm": 52, "550 nm": 56, "633 nm": 64, "650 nm": 66}, "permittivity_at_633_nm": {"ε1": -8.7, "ε2": 12}, "interband_ε2": {"0.5 eV": 143, "0.75 eV": 77, "1 eV": 45, "1.25 eV": 26, "1.5 eV": 15, "2 eV": 11, "3 eV": 9.3, "5 eV": 5.3}, "plasmonic_quality_−ε1/ε2_at_633_nm": 0.75, "colour_CIELAB": {"L*": 80, "a*": 3, "b*": 5, "C*": 6}, "sunlight_absorbed_by_an_opaque_piece_percent": 30, "daylight_through_a_10_nm_film_percent": 34, "width_of_hyperbolic_range_eV": 0.0, "absorption_of_a_small_sphere_in_water_um2_per_um3": {"400 to 700 nm": 23, "700 to 1350 nm": 3.5}, "mean_interband_ε2_from_800_to_2500_nm": 55}, "structure": {"cell": {"a": 5.808, "b": 11.611, "c": 4.063}, "sites": [["Pd", "4g", 0.2323, 0.3806, 0], ["Au", "2b", 0, 0, 0.5], ["Au", "4g", 0.2335, 0.129, 0], ["Au", "4h", 0.017, 0.7499, 0.5], ["In", "2d", 0, 0.5, 0.5]], "relaxed_in": "r²SCAN", "starting_structure": "a calculated one from the Alexandria database"}, "ground_state": {"method": "r²SCAN", "program": "dft", "energy_above_hull_meV_per_atom": 9, "magnetic_order": "none"}, "notes_on_the_results": {"notes": ["The free electrons' plasma energy is 5.09 eV (4.9 along a, 5.0 along b and 5.4 along c). The mean ε₁ first rises through zero at 5.23 eV, but with an ε₂ of 5.2 that is too damped to count as a plasmon. The mean ε has no plasmon up to 24 eV.", "The mean ε₂ of the transitions between bands is already over 1 at 0.3 eV, the lowest energy that is looked at, so no onset is given.", "At 633 nm, depending on the polarisation, it reflects 61% along a, 65% along b and 66% along c, a contrast of 5 points.", "The absorption of a small sphere of it in water has no strong, clear peak between 0.5 and 5 eV, but rises to 72 μm² per μm³ by 5 eV. The sphere's plasmon needs ε₁ near −3.5 and a small ε₂.", "From 7.36 eV to 8 eV, the highest that is looked at, ε₁ is negative for one polarisation and positive for another, and that is the widest of several such stretches. But to count as hyperbolic it has to be larger in size than ε₂ in both, and no such range is 0.05 eV wide. Within that stretch it comes nearest at 7.84 eV, where ε is −0.23 + 3.7i along a, −0.24 + 3.8i along b and 0.12 + 3.8i along c."]}, "run_times": {"this_property": ["r²SCAN single point with independent-particle optics (16 atoms, 216 k-points, 247 bands, k·p interpolation between the k-points): 11 min on 4 vCPUs (Intel Xeon)."]}}